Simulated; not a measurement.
{"formula": "Yb2Si2O7", "space_group": "C2/m", "property": "effective masses", "method": {"name": "r²SCAN without spin–orbit coupling or phonons, as the bare bands' conductivity masses, averaged over each edge's carriers at 300 K", "program": "The DFT code and BoltzTraP2 26.3.1"}, "notes": ["A carrier's mass is the harmonic mean over directions.", "The distance to the next band is the least at one k-point, among the states within 0.1 eV of the edge.", "Spin–orbit coupling on its heavy atoms can change the masses markedly.", "The moments are held in their order, which a real crystal may have lost at 300 K. Another order, even of nearly the same energy, can halve or double a heavy mass.", "Values are capped at 50 mₑ. A heavier mass is only rough, and the interpolation's noise can make it far too light.", "The remaining notes are on the crystal's structure and ground state.", "r²SCAN binds trivalent Yb too weakly, by about 0.6 eV for each Yb atom beyond its usual error, and divalent YbCl₂ by 0.4, in our tests against measurement. It also puts Yb's filled 4f levels too high, which narrows the gap of a compound of divalent Yb or closes it.", "Beside the open 4f shell of trivalent Ce, Eu or Yb, the gap in r²SCAN usually opens at the 4f levels, and was 4 to 8 times too narrow in our tests on five oxides.", "With spin–orbit coupling a gap in r²SCAN is usually too narrow, so it needn't be nearer the real one than the gap without.", "r²SCAN can choose the wrong magnetic order, or give one to a crystal that really has none."], "caution": "Some of these results are doubtful; see the notes after them.", "values": {"electron_mass_mₑ": "over 50", "electron_masses_by_direction_mₑ": {"at 22° from c": "over 50", "at 22° from the normal to the bc plane": "over 50", "along b": "over 50"}, "electron_density_of_states_mass_mₑ": 37, "effective_density_of_conduction_states_at_300_K_per_cm3": 5.7e+21, "distance_to_the_next_conduction_band_of_its_spin_eV": 0.0, "hole_mass_mₑ": 28, "hole_masses_by_direction_mₑ": {"at 18° from a": 21, "at 18° from the normal to the ab plane": 33, "along b": 34}, "hole_density_of_states_mass_mₑ": 24, "effective_density_of_valence_states_at_300_K_per_cm3": 2.9e+21, "distance_to_the_next_valence_band_of_its_spin_eV": 0.0}, "structure": {"cell": {"a": 6.79, "b": 8.922, "c": 4.702, "beta": 102.25}, "sites": [["Yb", "4g", 0, 0.3084, 0], ["Si", "4i", 0.2182, 0, 0.4094], ["O", "2c", 0, 0, 0.5], ["O", "4i", 0.3836, 0, 0.7147], ["O", "8j", 0.2347, 0.1504, 0.2183]], "relaxed_in": "r²SCAN", "starting_structure": "a measured one from the Crystallography Open Database"}, "ground_state": {"method": "r²SCAN", "program": "dft", "energy_above_hull_meV_per_atom": 0, "magnetic_order": "antiferromagnetic", "kind_of_order_is_decided_in_this_method": false}, "notes_on_the_results": {"notes": ["Electrons: 140 mₑ at 22° from c, 210 at 22° from the normal to the bc plane and 1600 along b, with a harmonic mean of 230. Their density-of-states mass, with all bands and valleys, is 37.4 mₑ. At the edge's own wavevector, the next band of its spin lies 0.03 eV higher. Among the states within 0.1 eV of the edge, that vertical distance falls to zero.", "The gap of these bands, 1.01 eV, is well under HSE06's, 4.80, so their edges may be other states than the real ones, or have other shapes.", "The magnetic cell is twice as large as the crystal's primitive cell. That folds the bands, so the next band can be the same one, brought from another wavevector.", "The remaining notes are on the crystal's structure and ground state.", "The magnetic order is undecided, since the states that were compared may fill their orbitals differently."], "on_the_method": {"known_error": "We have no test on magnets or on bands as narrow as its electrons' and holes', whose masses depend strongly on the functional, and whose real carriers often hop as small polarons."}}, "run_times": {"this_property": ["r²SCAN single point with band energies, 4 runs (22 atoms, 144 k-points, spin-polarised): from 61 s (bands at 65 k-points) to 1.7 min (bands at 320 k-points) on 16 vCPUs (AMD EPYC), summing to 5.5 min.", "BoltzTraP2, band interpolation and Boltzmann transport (22 atoms, 20 bands, 223 irreducible k-points): 6 s on 4 vCPUs (Intel Xeon).", "Together these used 88 vCPU-minutes."]}}